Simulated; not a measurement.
{"formula": "NiP2", "space_group": "C2/c", "property": "Raman spectrum", "method": {"name": "harmonic modes at Γ, from force constants, Born charges and Raman tensors by perturbation theory in r²SCAN, with Placzek's formula for a powder's areas at 532 nm and 300 K, off resonance", "program": "The DFT code, with our own scripts for the modes, their symmetries and their areas", "known_error": "In our tests on 40 insulators, half of 110 measured Raman lines were met within 1.4%, and nine in ten within 7%."}, "notes": ["Strongest means of largest area. Widths aren't calculated, and a narrow line may stand taller.", "Only a few kinds of bond are examined in naming a mode's motion, so it may also stretch others.", "The remaining notes are on the crystal's structure and ground state.", "A real form can lie above another if it is made at high pressure or temperature. DFT can also misrank two forms, as r²SCAN puts rutile above anatase, and hcp Co above bcc."], "caution": "Some of these results are doubtful; see the notes after them.", "values": {"lines_allowed_by_symmetry": 6, "strongest_line_cm-1": null, "strongest_line_percent_of_area": null, "strongest_line_efficiency_1e-9_per_cm_per_sr": null, "total_efficiency_1e-9_per_cm_per_sr": null, "lines": [{"frequency_cm-1": 216, "symmetry": "Bg", "area_percent_of_strongest": null, "kinetic_energy_and_motion": "P 100%"}, {"frequency_cm-1": 372, "symmetry": "Ag", "area_percent_of_strongest": null, "kinetic_energy_and_motion": "P 100%; stretches Ni–P"}, {"frequency_cm-1": 427, "symmetry": "Ag", "area_percent_of_strongest": null, "kinetic_energy_and_motion": "P 100%; stretches P–P"}, {"frequency_cm-1": 444, "symmetry": "Bg", "area_percent_of_strongest": null, "kinetic_energy_and_motion": "P 100%; stretches Ni–P"}, {"frequency_cm-1": 464, "symmetry": "Ag", "area_percent_of_strongest": null, "kinetic_energy_and_motion": "P 100%; stretches P–P"}, {"frequency_cm-1": 470, "symmetry": "Bg", "area_percent_of_strongest": null, "kinetic_energy_and_motion": "P 100%; stretches P–P"}], "optical_modes_by_where_symmetry_allows_them": {"Raman": "3Ag + 3Bg", "infrared": "5Au + 4Bu"}, "mean_electronic_permittivity": 21.83}, "structure": {"cell": {"a": 6.472, "b": 5.574, "c": 5.596, "beta": 119.16}, "sites": [["Ni", "4c", 0.25, 0.25, 0], ["P", "8f", 0.1953, 0.115, 0.3332]], "relaxed_in": "r²SCAN", "starting_structure": "a measured one from the Crystallography Open Database"}, "ground_state": {"method": "r²SCAN", "program": "dft", "energy_above_hull_meV_per_atom": 20, "magnetic_order": "none"}, "notes_on_the_results": {"notes": ["In r²SCAN the least direct gap is only 0.54 eV, under our limit of 0.7 eV, below which a response of third order depends strongly on the gap, and may not be converged. So the lines' areas are unsettled, and nothing that rests on them counts as a value.", "By the unsettled areas, the line of largest area, at 372 cm⁻¹ and of symmetry Ag, has an efficiency of 27358 × 10⁻⁹ per cm and steradian, and 63% of the area of all the lines. Together, they have 43308 × 10⁻⁹ per cm and steradian.", "In the vibration at 372 cm⁻¹, with the largest move of an atom taken as 0.1 Å, the first-order changes of length include −0.05 to +0.09 Å for Ni–P (2.19 Å long) and −0.10 to −0.02 Å for P–P (2.23 Å long).", "With a least direct gap of only 0.54 eV in r²SCAN, the Raman strengths are rough, and in our test a gap of 1.2 eV gave ZnO the wrong strongest line. They grow fast as a gap narrows, so any error in the gap shows in them, and a laser of 2.33 eV that is near the real gap, or above it, gives other strengths, by resonance.", "A separate calculation of its harmonic spectrum, by frozen waves, found no imaginary mode at its own wavevectors.", "The remaining notes are on the crystal's structure and ground state.", "The crystal lies 20 meV per atom above another structure of this formula, one built by analogy with a form of CoP₂, in space group Pnnm.", "In r²SCAN, a gap as narrow as this crystal's is often half the real one, or less."]}, "run_times": {"this_property": ["r²SCAN DFPT Γ-point phonons, permittivity and Born charges with their ground state (6 atoms, 441 k-points, further k-points of its own for the field's response): 53 s on 16 vCPUs (AMD EPYC).", "r²SCAN DFPT Raman tensors and χ⁽²⁾ with their ground state (6 atoms, 144 k-points, 800-point k-mesh for the density and further k-points of its own for the field's response): 5.7 min on 16 vCPUs (Intel Xeon).", "Together these used 1.7 vCPU-hours."]}}